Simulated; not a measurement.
{"formula": "Sc4IrAl3", "space_group": "Pmmm", "property": "electric field gradients and quadrupole couplings", "method": {"name": "r²SCAN", "program": "dft", "known_error": "These runs use's own PAW data, which differ from the ground state's."}, "notes": ["The gradients are for atoms at rest. Vzz is the tensor's principal value of largest size. A coupling is the size of eQVzz/h, for the isotope's tabulated quadrupole moment Q (Stone, IAEA, INDC(NDS)-0833, 2021). A site's number counts its element's sites in the structure's order.", "Spin–orbit coupling is left out, which can move the gradients at and beside Ir. In our tests it moved some heavy elements' by next to nothing, and Bi's in Bi₂Se₃ by over half."], "caution": "Some of these results are doubtful; see the notes after them.", "structure": {"cell": {"a": 3.5, "b": 4.622, "c": 9.118}, "sites": [["Sc", "1a", 0, 0, 0], ["Sc", "1c", 0, 0, 0.5], ["Sc", "2r", 0, 0.5, 0.2351], ["Ir", "1f", 0.5, 0.5, 0], ["Al", "1h", 0.5, 0.5, 0.5], ["Al", "2s", 0.5, 0, 0.2491]], "relaxed_in": "r²SCAN", "starting_structure": "a calculated one from the Alexandria database"}, "values": {"sites": {"Sc1": {"Vzz_1e21_V_per_m2": -3.61, "asymmetry": 0.92, "isotope": "45Sc", "quadrupole_coupling_size_MHz": 19.2, "highest_NQR_line_MHz": 3.74}, "Sc2": {"Vzz_1e21_V_per_m2": -0.08, "asymmetry": 0.65, "isotope": "45Sc", "quadrupole_coupling_size_MHz": 0.409, "highest_NQR_line_MHz": 0.084}, "Sc3": {"Vzz_1e21_V_per_m2": -1.31, "asymmetry": 0.92, "isotope": "45Sc", "quadrupole_coupling_size_MHz": 6.96, "highest_NQR_line_MHz": 1.36}, "Ir": {"Vzz_1e21_V_per_m2": -12.9, "asymmetry": 0.84, "Vzz_axis": "along b", "isotope": "191Ir", "quadrupole_coupling_size_MHz": 254, "highest_NQR_line_MHz": 141}, "Al1": {"Vzz_1e21_V_per_m2": -0.04}, "Al2": {"Vzz_1e21_V_per_m2": -0.51, "asymmetry": 0.17, "isotope": "27Al", "quadrupole_coupling_size_MHz": 1.8, "highest_NQR_line_MHz": 0.537}}}, "ground_state": {"method": "r²SCAN", "program": "dft", "energy_above_hull_meV_per_atom": 41, "magnetic_order": "none"}, "notes_on_the_results": {"notes": ["By Löwdin's projections in the DFT code, Ir's d orbitals hold 8.06 electrons, and dxy + dx²−y² − (dxz + dyz)/2 − dz² is +0.05, with z along the axis of Vzz. These counts move charge from anions to cations, so they compare only between sites with like neighbours, and to about 0.03 electron. A positive imbalance makes Vzz more positive, but uneven p orbitals, which aren't counted, often outweigh it.", "The gradient at Ir is less sure than the known error says.", "At Sc1, Sc2, Sc3, Al1 and Al2, a coarser mesh of k-points may change the gradient by up to a quarter, or by 0.04 × 10²¹ V/m² where it is small.", "At Al1 the asymmetry comes out as 0.31, and 27Al's coupling and highest NQR line as 0.124 and 0.037 MHz. Only Vzz is given as a value, and it shows only that the gradient is near zero, since in a metal so small a one may be mostly the k-mesh's noise.", "Where the asymmetry is near 1, Vzz's sign and axis say little."]}, "run_times": {"this_property": ["r²SCAN single point with electric field gradients (8 atoms, 2,652 k-points): 2.3 min on 4 vCPUs (Intel Xeon).", "r²SCAN single point with electric field gradients on a coarser k-mesh as a check (8 atoms, 1,296 k-points): 76 s on 4 vCPUs (Intel Xeon).", "r²SCAN single point (8 atoms, 576 k-points): 38 s on 4 vCPUs (Intel Xeon).", "Together these used 17 vCPU-minutes."]}}